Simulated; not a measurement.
{"formula": "Mn4Ta2O9", "space_group": "P-3c1", "property": "phonon spectrum", "method": {"name": "harmonic phonons by finite displacements in r²SCAN+U", "program": "The DFT code for the forces and phonopy 4.13 for the interpolation, with our own scripts for the force constants and sums", "known_error": "In our tests of r²SCAN on magnetic insulators, mostly with a U, the highest optical frequency at Γ, without any longitudinal shift, was typically 1% from the measured one and at worst 35% (17 crystals), and the entropy, which lacks the spins' part, up to 22% too low (4)."}, "notes": ["The force constants are from frozen waves at 4 distinct wavevectors, on a superlattice that is at least 10 Å across.", "The LO–TO splitting is from Born charges and ε∞ found by perturbation theory with PBEsol+U, on the crystal as relaxed in PBEsol+U, with a U of 3.9 eV on Mn, so the longitudinal modes and the highest frequency are less sure than the rest.", "The sums over the modes are given whether or not the crystal survives to each temperature, and leave out anharmonicity, thermal expansion and the spins' part.", "An instability between the calculated wavevectors could be missed, as could a weak one to a uniform strain.", "The Debye temperature is that of a Debye spectrum with the same mean frequency, and can lie far from the usual one, which rests on the sound waves.", "The dispersion's lines are in the reciprocal axes of the conventional cell, and run from Γ up to the wave that doubles the primitive cell. A point with * is interpolated, which is least sure for the lowest branches, and can make a real mode imaginary. At ζ = 0 the longitudinal modes have their shift for that direction.", "The values leave out spin–orbit coupling.", "The remaining notes are on the crystal's structure and ground state.", "In our tests on oxides of divalent Mn or Ni, the gap in r²SCAN with a U was mostly too narrow, by up to 1.8 eV.", "r²SCAN+U can choose the wrong magnetic order, or give one to a crystal that really has none."], "structure": {"cell": {"a": 5.324, "c": 14.351}, "sites": [["Mn", "4d", "1/3", "2/3", 0.0185], ["Mn", "4d", "1/3", "2/3", 0.3036], ["Ta", "4c", 0, 0, 0.1432], ["O", "6f", 0.2769, 0, 0.25], ["O", "12g", 0.0274, 0.3353, 0.9139]], "relaxed_in": "r²SCAN+U (U = 1.7 eV on Mn)", "starting_structure": "a calculated one from the Materials Project"}, "values": {"has_imaginary_modes": false, "highest_frequency_cm-1": 781, "optical_frequencies_at_gamma_cm-1": [61, 61, 62, 62, 104, 104, 109, 121, 128, 132, 135, 145, 145, 163, 163, 168, 168, 173, 182, 182, 193, 193, 195, 195, 207, 207, 217, 222, 222, 227, 233, 233, 234, 234, 238, 238, 251, 251, 254, 254, 255, 264, 309, 314, 314, 320, 342, 342, 343, 343, 352, 355, 358, 358, 359, 359, 361, 369, 369, 399, 403, 417, 434, 442, 442, 444, 444, 545, 545, 545, 545, 546, 586, 586, 589, 589, 616, 616, 618, 618, 620, 620, 638, 736, 772, 775, 781], "frequencies_at_zone_boundary_cm-1": {"A": [30, 30, 30, 30, 67, 67, 89, 89, 89, 89, 126, 126, 135, 135, 155, 155, 155, 155, 168, 168, 189, 189, 189, 189, 193, 193, 202, 202, 202, 202, 226, 226, 226, 226, 237, 237, 237, 237, 247, 247, 251, 251, 251, 251, 313, 313, 326, 326, 326, 326, 352, 352, 352, 352, 353, 353, 362, 362, 365, 365, 365, 365, 409, 409, 441, 441, 443, 443, 443, 443, 545, 545, 545, 545, 588, 588, 588, 588, 617, 617, 617, 617, 620, 620, 638, 638, 768, 768, 779, 779], "M": [75, 83, 84, 85, 88, 94, 95, 96, 103, 111, 116, 119, 128, 128, 132, 133, 136, 154, 157, 171, 175, 176, 178, 180, 193, 194, 195, 200, 200, 206, 220, 223, 230, 230, 233, 236, 241, 247, 249, 258, 258, 258, 264, 277, 282, 282, 290, 293, 302, 310, 333, 334, 336, 347, 358, 359, 360, 373, 374, 380, 384, 386, 390, 404, 423, 433, 448, 451, 467, 468, 508, 510, 548, 548, 561, 567, 584, 587, 609, 616, 620, 622, 650, 651, 717, 727, 742, 743, 765, 766], "L": [82, 82, 85, 85, 91, 91, 94, 94, 105, 105, 118, 118, 130, 130, 131, 131, 145, 145, 163, 163, 173, 173, 179, 179, 192, 192, 201, 201, 209, 209, 217, 217, 233, 233, 236, 236, 240, 240, 249, 249, 269, 269, 273, 273, 277, 277, 286, 286, 306, 306, 333, 333, 348, 348, 356, 356, 364, 364, 381, 381, 383, 383, 394, 394, 430, 430, 449, 449, 467, 467, 509, 509, 548, 548, 565, 565, 585, 585, 613, 613, 621, 621, 650, 650, 722, 722, 742, 742, 765, 765]}, "dispersion_cm-1": {"(ζ, 0, 0)": {"ζ = 0": [0, 0, 0, 61, 61, 62, 62, 104, 104, 109, 121, 128, 132, 135, 145, 148, 163, 163, 168, 169, 173, 182, 182, 193, 193, 195, 195, 207, 211, 217, 222, 222, 227, 233, 233, 234, 238, 238, 247, 251, 251, 254, 255, 265, 267, 309, 314, 314, 320, 342, 342, 343, 349, 352, 355, 359, 359, 359, 361, 368, 369, 399, 403, 409, 417, 434, 442, 444, 444, 483, 545, 545, 545, 545, 546, 586, 587, 589, 616, 616, 618, 618, 620, 620, 638, 720, 736, 772, 775, 781], "ζ = 1/4*": [43, 52, 65, 79, 82, 87, 97, 98, 103, 108, 119, 123, 133, 136, 141, 147, 148, 150, 162, 168, 170, 178, 179, 182, 188, 195, 197, 205, 206, 212, 216, 224, 225, 227, 230, 240, 242, 243, 248, 256, 256, 260, 262, 277, 278, 292, 295, 298, 314, 314, 327, 344, 346, 348, 354, 357, 365, 368, 370, 370, 388, 394, 401, 407, 417, 426, 445, 446, 484, 489, 508, 510, 541, 541, 562, 563, 593, 595, 598, 608, 623, 625, 634, 634, 698, 723, 739, 761, 767, 775], "ζ = 1/2": [75, 83, 84, 85, 88, 94, 95, 96, 103, 111, 116, 119, 128, 128, 132, 133, 136, 154, 157, 171, 175, 176, 178, 180, 193, 194, 195, 200, 200, 206, 220, 223, 230, 230, 233, 236, 241, 247, 249, 258, 258, 258, 264, 277, 282, 282, 290, 293, 302, 310, 333, 334, 336, 347, 358, 359, 360, 373, 374, 380, 384, 386, 390, 404, 423, 433, 448, 451, 467, 468, 508, 510, 548, 548, 561, 567, 584, 587, 609, 616, 620, 622, 650, 651, 717, 727, 742, 743, 765, 766]}, "(ζ, ζ, 0)": {"ζ = 0": [0, 0, 0, 61, 61, 62, 62, 104, 104, 109, 121, 128, 132, 135, 145, 148, 163, 163, 168, 169, 173, 182, 182, 193, 193, 195, 195, 207, 211, 217, 222, 222, 227, 233, 233, 234, 238, 238, 247, 251, 251, 254, 255, 265, 267, 309, 314, 314, 320, 342, 342, 343, 349, 352, 355, 359, 359, 359, 361, 368, 369, 399, 403, 409, 417, 434, 442, 444, 444, 483, 545, 545, 545, 545, 546, 586, 587, 589, 616, 616, 618, 618, 620, 620, 638, 720, 736, 772, 775, 781], "ζ = 1/3*": [80, 83, 83, 90, 90, 97, 108, 108, 111, 112, 112, 114, 117, 117, 126, 126, 130, 134, 159, 159, 164, 172, 172, 186, 197, 200, 200, 206, 206, 218, 218, 220, 223, 223, 238, 238, 238, 254, 254, 255, 257, 257, 262, 276, 277, 290, 290, 295, 298, 307, 340, 342, 344, 344, 363, 363, 369, 370, 376, 376, 392, 392, 408, 408, 413, 413, 460, 460, 460, 463, 463, 473, 563, 563, 568, 568, 578, 584, 610, 610, 613, 613, 692, 692, 699, 699, 739, 747, 762, 767], "ζ = 1/2": [75, 83, 84, 85, 88, 94, 95, 96, 103, 111, 116, 119, 128, 128, 132, 133, 136, 154, 157, 171, 175, 176, 178, 180, 193, 194, 195, 200, 200, 206, 220, 223, 230, 230, 233, 236, 241, 247, 249, 258, 258, 258, 264, 277, 282, 282, 290, 293, 302, 310, 333, 334, 336, 347, 358, 359, 360, 373, 374, 380, 384, 386, 390, 404, 423, 433, 448, 451, 467, 468, 508, 510, 548, 548, 561, 567, 584, 587, 609, 616, 620, 622, 650, 651, 717, 727, 742, 743, 765, 766]}, "(0, 0, ζ)": {"ζ = 0": [0, 0, 0, 61, 61, 62, 62, 104, 104, 109, 121, 132, 134, 135, 145, 145, 163, 163, 168, 168, 173, 182, 182, 193, 193, 195, 195, 207, 207, 222, 222, 226, 227, 233, 233, 234, 234, 238, 238, 251, 251, 254, 254, 255, 309, 314, 314, 320, 342, 342, 343, 343, 348, 355, 359, 359, 359, 359, 361, 362, 369, 369, 403, 417, 434, 442, 442, 442, 444, 444, 545, 545, 545, 545, 586, 586, 589, 589, 616, 616, 618, 618, 620, 620, 632, 638, 764, 772, 775, 781], "ζ = 1/4*": [15, 15, 35, 46, 46, 76, 76, 94, 100, 100, 123, 131, 134, 136, 148, 148, 163, 163, 164, 172, 175, 185, 185, 193, 193, 196, 196, 206, 206, 211, 222, 222, 231, 231, 235, 235, 238, 238, 239, 250, 250, 253, 253, 253, 310, 318, 318, 318, 335, 335, 348, 348, 350, 355, 356, 356, 361, 362, 362, 362, 368, 368, 405, 414, 437, 442, 442, 442, 444, 444, 545, 545, 545, 545, 587, 587, 589, 589, 616, 616, 618, 618, 620, 620, 635, 638, 765, 771, 777, 780], "ζ = 1/2": [30, 30, 30, 30, 67, 67, 89, 89, 89, 89, 126, 126, 135, 135, 155, 155, 155, 155, 168, 168, 189, 189, 189, 189, 193, 193, 202, 202, 202, 202, 226, 226, 226, 226, 237, 237, 237, 237, 247, 247, 251, 251, 251, 251, 313, 313, 326, 326, 326, 326, 352, 352, 352, 352, 353, 353, 362, 362, 365, 365, 365, 365, 409, 409, 441, 441, 443, 443, 443, 443, 545, 545, 545, 545, 588, 588, 588, 588, 617, 617, 617, 617, 620, 620, 638, 638, 768, 768, 779, 779]}}, "density_of_states": {"bin_width_cm-1": 40, "percent_of_modes": [0, 3, 9, 9, 9, 11, 9, 6, 7, 8, 3, 4, 3, 3, 5, 5, 2, 2, 2, 2]}, "mean_frequency_cm-1": 331, "mean_frequency_by_element_cm-1": {"Mn": 188, "Ta": 176, "O": 430}, "debye_temperature_of_the_mean_frequency_K": 635, "widest_gap_cm-1": 9, "branch_groups": [{"branches": 86, "range_cm-1": [0, 727], "kinetic_energy_percent": {"O": 58, "Mn": 28, "Ta": 14}}, {"branches": 4, "range_cm-1": [736, 781], "kinetic_energy_percent": {"O": 98}}], "zero_point_energy_meV_per_atom": 61.6, "vibrational_free_energy_meV_per_atom": {"50 K": 61, "100 K": 60, "200 K": 50, "298 K": 32, "600 K": -60, "1000 K": -237}, "vibrational_entropy_J_per_K_mol_atoms": {"50 K": 1.4, "100 K": 5.3, "200 K": 13.8, "298 K": 21.0, "600 K": 36.3, "1000 K": 48.5}, "isochoric_heat_capacity_J_per_K_mol_atoms": {"50 K": 3.1, "100 K": 8.7, "200 K": 16.1, "298 K": 19.7, "600 K": 23.3, "1000 K": 24.3}, "isochoric_specific_heat_at_298_K_J_per_g_K": 0.407, "mean_on_site_force_constant_N_per_m": {"Mn": 134, "Ta": 546, "O": 202}, "rms_displacement_along_one_axis_at_298_K_Å": {"Mn": 0.082, "Ta": 0.063, "O": 0.082}, "rms_displacement_along_one_axis_at_0_K_Å": {"Mn": 0.044, "Ta": 0.028, "O": 0.056}, "rms_displacement_by_axis_at_298_K_Å": {"Mn": {"c": 0.089, "perpendicular to c": 0.078}, "Ta": {"c": 0.06, "perpendicular to c": 0.065}, "O": {"c": 0.086, "perpendicular to c": 0.079}}}, "measured": ["Measured: highest zone-centre phonon 789 cm⁻¹ (polycrystal, 295 K, Raman)."], "ground_state": {"method": "r²SCAN+U", "program": "dft", "energy_above_hull_meV_per_atom": 0, "magnetic_order": "antiferromagnetic"}, "notes_on_the_results": {"notes": ["The optical frequencies at Γ are without the shift of the longitudinal modes, which takes none above the highest.", "The zone's boundary is listed only where a wave doubles the cell. The softest mode there has 51% of its kinetic energy on Ta, 30% on Mn and 19% on O, and moves the atoms mostly perpendicular to c.", "The forces are those of its calculated antiferromagnetic order at 0 K."]}, "run_times": {"this_property": ["r²SCAN+U single point, 71 runs (spin-polarised): from 24 s (30 atoms, 72 k-points) to 3.8 min (60 atoms, 36 k-points) on 16 vCPUs, summing to 2.1 h.", "PBEsol+U single point, 2 runs (30 atoms, spin-polarised): 19 s (36 k-points) and 57 s (144 k-points) on 4 vCPUs.", "PBEsol+U relaxation (30 atoms, 36 k-points, spin-polarised, 5 steps): 48 s on 4 vCPUs (Intel Xeon 6975P-C).", "PBEsol+U single point with band energies, 2 runs (30 atoms, 144 k-points, spin-polarised): 28 s (bands at 48 k-points) and 51 s (bands at 4 k-points) on 16 vCPUs.", "PBEsol+U DFPT permittivity and Born charges with their ground state (30 atoms, 36 k-points, 36-point k-mesh for the field's response in a reduced basis, spin-polarised): 2.6 min on one H100 GPU.", "phonopy, phonon spectrum and thermal properties from given force constants (30 atoms): 21 s on 4 vCPUs (Intel Xeon).", "phonopy, phonon density of states from given force constants (30 atoms): 8 s on 4 vCPUs (Intel Xeon).", "phonopy, phonon dispersion from given force constants (30 atoms): 2 s on 4 vCPUs (Intel Xeon).", "Together these used 34 vCPU-hours and 2.6 min of an H100."]}}